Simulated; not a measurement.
{"property": "XPS core-level shifts at a defect", "host": "zinc-blende GaAs", "formula": "GaAs", "space_group": "F-43m", "defect": "C on a site of As next to a vacancy of As", "symbol": "C_As–v_As(0)", "charge": 0, "series": ["Core-level shifts of C in zinc-blende GaAs", "Core-level shifts of the host's atoms around a guest on a site of As next to a vacancy of As in zinc-blende GaAs"], "method": "Every value is calculated by DFT, and not measured, in the plane-wave PAW program VASP 6.6.1. The cell has 216 sites, on a lattice from r²SCAN in our DFT code, with one mean-value k-point, a cutoff of 410 eV, a finer grid for the density than usual and the PAW files As_GW, C and Ga_GW. The Ga that gets a hole has Ga_d_GW instead, whose d shell is in the valence, both with the hole and without, but not in the relaxation or the table of atoms. The start is the lowest state of this charge in an earlier search of many sites, shapes and spins, in r²SCAN and HSE06. Its relaxation is in the meta-GGA r²SCAN, as a closed shell. That state's bonds, charges and core levels are used to choose at most three atoms, within 5.5 Å of the defect. On that structure, r²SCAN, the screened hybrid HSE06 and the GGA PBEsol give each one's binding energy as the difference of two total energies (ΔSCF), without and with a whole core hole. Its electron leaves the cell, the valence electrons relax, and the atoms and the other core electrons are held. The hole has no spin, and there is no spin–orbit coupling. Such an energy holds a constant of the PAW file, so only its shift is given, from a reference in the same supercell. Our own code aligns each cell with the perfect one by its far atoms' core levels, and takes out the potential of a charged defect's images, as Kumagai and Oba's point charges (Phys. Rev. B 89, 195205) in the crystal's calculated static permittivity. Bader charges are from critic2, with the smooth valence density summed in the whole density's basins, so they can differ from all-electron ones. The warm-ups start from neutral atoms' density, which in a charged cell draws a harmless warning from VASP's mixer (BRMIX).", "definitions": "A positive shift is to a higher binding energy. It's that between two peaks of one sample, with one Fermi level, in the limit of few defects. A defect that moves the Fermi level also moves all the peaks together, which isn't counted. A charged defect's own potential is counted, with no screening by free carriers or by a nearby defect of the other sign. The initial-state part is from the Kohn–Sham core level in the ground state, and the screening part is the rest, which is negative where the electrons screen the hole better than at the reference. The final state is the one that an SCF with a closed shell reached, and there are no satellites, widths or intensities. Few atoms lie beside a dilute defect, so a shift doesn't show that its peak could be seen. A small v is a vacancy.", "lab_check": "This method missed its lab check, whose mark was a mean miss of 25%. On 36 shifts of a host's atom with one or two known bonds changed, r²SCAN's mean miss was 0.63 eV, or 56% of the measured shifts' mean size (59% in HSE06 and 52% in PBEsol). Of the 34 that were measured at 0.3 eV or more, it gave 33 the right sign and 1 almost no shift, but it gave the smaller shift of Si–H in silicon the wrong sign. All are lines of O, C, Si, Ge or As, so no metal's line was checked, and none was measured at a lone defect in a bulk crystal. They are of the same bond at a surface, at an interface or in a film, where its strain, screening and charge differ. Our shift was too large in 13 of the 14 where our defect was charged (mostly O–H), and too small in 15 of the 22 where it was neutral. On 6 shifts between two forms of a guest, mostly in heavily doped or implanted samples, r²SCAN's mean miss was 2.55 eV (89%), with every sign right. Most of that miss is from two shifts in SiO₂ between forms of opposite charge, which it made about 2.5 times too large.", "known_error": "In our tests in r²SCAN, a cell about twice as large moved 35 shifts at 16 charged defects by a mean 0.02 eV (1.5% of their mean size) and at most 0.08, and 12 shifts at 6 neutral ones by a mean 0.04 eV (6%) and at most 0.15, at a deep defect in silicon. A cutoff of 600 eV with harder PAW files for the light elements moved 20 shifts by a mean 0.01 eV (0.7%). Like atoms' core levels in the perfect cells differ by up to 0.04 eV, and mostly by under 0.01, so a shift of under 0.1 eV means little. Searching 61 defects again, with three times the random moves, found a lower state at 7 of their 183 stable charges (4%).", "notes": ["With one k-point, atoms that should be alike beside a deep defect in silicon can differ in their places and shifts, and the most shifted of them is the one given. This host's narrow gap probably gives it the same error.", "This PAW file for As freezes the shallow 3d shell that holds the hole, which can put its shifts off, above all beside O or F. "], "lines": [{"line": "C 1s", "atom": "C1", "which": "the defect's own C", "neighbours_in_r²SCAN": "4 Ga at 1.98 to 2.07 Å", "Bader_charge_in_r²SCAN_e": -1.25, "against": "the line of C_As(-1) in the same crystal", "shift_eV": {"r²SCAN": 0.36, "HSE06": 0.37, "PBEsol": 0.32}, "agreement_between_methods": "The three methods agree on the sign. They span 0.05 eV, or 14% of their mean size.", "parts_in_r²SCAN_eV": {"initial_state": 0.35, "screening": 0.01}, "alignment_and_images_included_in_r²SCAN_eV": 0.13, "reference_sites_in_r²SCAN": [{"neighbours": "4 Ga at 2.05 Å", "Bader_charge_e": -1.24}]}, {"line": "Ga 2p", "atom": "Ga2", "which": "the Ga whose bonds the defect changes most, or one of several such, which is on or near a site of its own, 2.0 Å from the nearest part of the defect", "neighbours_in_r²SCAN": "1 C at 1.98 Å and 2 As at 2.46 Å", "Bader_charge_in_r²SCAN_e": 0.79, "against": "the line of Ga in the perfect crystal", "shift_eV": {"r²SCAN": 0.42, "HSE06": 0.48, "PBEsol": 0.37}, "agreement_between_methods": "The three methods agree on the sign. They span 0.11 eV, or 26% of their mean size.", "parts_in_r²SCAN_eV": {"initial_state": 0.37, "screening": 0.05}, "alignment_and_images_included_in_r²SCAN_eV": -0.07, "reference_sites_in_r²SCAN": [{"neighbours": "4 As at 2.45 Å", "Bader_charge_e": 0.67}]}, {"line": "As 3d", "atom": "As17", "which": "of the As at and around the defect, the one with the largest initial-state shift, which is on or near a site of its own, 4.0 Å from the nearest part of the defect", "neighbours_in_r²SCAN": "4 Ga at 2.41 to 2.48 Å", "Bader_charge_in_r²SCAN_e": -0.66, "against": "the line of As in the perfect crystal", "shift_eV": {"r²SCAN": 0.15, "HSE06": 0.16, "PBEsol": 0.12}, "agreement_between_methods": "The three methods agree on the sign. They span 0.04 eV, or 28% of their mean size.", "parts_in_r²SCAN_eV": {"initial_state": 0.17, "screening": -0.02}, "alignment_and_images_included_in_r²SCAN_eV": -0.07, "reference_sites_in_r²SCAN": [{"neighbours": "4 Ga at 2.45 Å", "Bader_charge_e": -0.67}]}], "structure_in_r²SCAN": {"shape": "One C lies on a 4-fold site of As, with 4 Ga at 1.98 to 2.07 Å. A 4-fold site of As is empty, 4.09 Å from the C.", "largest_force_eV_per_Å": 0.03, "triplet_above_the_closed_shell_at_this_structure_and_k_point_eV": 1.41, "nearest_and_most_shifted_atoms": {"columns": "atom, x, y and z (Å from the defect's middle), Bader charge (e), and initial-state shift (eV; As 3d, C 1s and Ga 2p) from its own site in the perfect crystal, or for one of the defect's own atoms from its reference. The initial-state shifts of Ga are rough here, with the d shell frozen, which has moved them by up to 0.6 eV, or more than their size", "rows": ["C1 1.445 -1.448 0.009 -1.25 +0.35", "Ga2 0.465 -0.460 1.420 +0.79 +0.41", "Ga3 -2.495 2.802 1.000 +0.43 +0.42", "Ga4 -0.390 2.795 -1.082 +0.43 +0.41", "Ga5 0.228 -2.622 -1.144 +0.83 +0.01", "Ga6 2.560 -0.193 -1.174 +0.82 -0.10", "Ga7 2.655 -2.647 1.192 +0.80 -0.06", "Ga8 -3.068 -0.174 -1.646 +0.59 +0.63", "As9 1.219 1.415 -2.570 -0.65 +0.03", "As10 -4.091 1.512 2.628 -0.64 +0.07", "As11 4.134 -1.356 -2.759 -0.68 -0.10", "As12 4.187 -4.181 -0.011 -0.67 -0.08", "As13 1.381 -4.147 -2.767 -0.68 -0.08", "As14 1.423 -4.172 2.765 -0.68 -0.09", "As15 4.175 -1.410 2.762 -0.68 -0.09", "As16 4.152 1.370 -0.016 -0.68 -0.11", "As17 -4.281 -1.409 0.028 -0.66 +0.17", "As18 -4.306 1.489 -2.864 -0.66 +0.17", "Ga19 0.004 5.725 1.438 +0.66 -0.18", "Ga20 -2.894 5.735 -1.455 +0.66 -0.17"]}, "references": {"C_As(-1)": "One C lies on a 4-fold site of As, with 4 Ga at 2.05 Å."}, "primitive_cell_Å": ["2.8340 -2.8341 0.0000", "-2.8340 0.0000 -2.8340", "2.8340 2.8341 0.0000"], "supercell_matrix": [[3, 6, 3], [3, 0, 3], [3, 0, -3]], "nearest_image_Å": 17}, "run_times": ["r²SCAN relaxation in VASP, with core levels and a triplet's single point, 2 runs (215 to 216 atoms): 997 to 2,089 s each on 16 vCPUs (AMD EPYC).", "r²SCAN relaxation of the perfect cell in VASP, with core levels (216 atoms): 655 s on 16 vCPUs (AMD EPYC).", "r²SCAN single point in VASP, and its Bader charges in critic2, 3 runs (215 to 216 atoms): 688 to 976 s each on 16 vCPUs (AMD EPYC).", "r²SCAN single points without a core hole and with each, in VASP, from a semilocal warm-up, 5 runs (215 to 216 atoms): 730 to 1,688 s each on 16 vCPUs (AMD EPYC).", "HSE06 single point without a core hole, in VASP, from a semilocal warm-up, 5 runs (215 to 216 atoms): 1,531 to 2,935 s each on 16 vCPUs (AMD EPYC, Intel Xeon).", "HSE06 single point with a core hole, in VASP, from a semilocal warm-up, 6 runs (215 to 216 atoms): 1,613 to 2,286 s each on 16 vCPUs (AMD EPYC, Intel Xeon).", "PBEsol single points without a core hole and with each, in VASP, from a semilocal warm-up, 5 runs (215 to 216 atoms): 564 to 1,114 s each on 16 vCPUs (AMD EPYC).", "PBEsol single point without a core hole, in VASP, from a semilocal warm-up (216 atoms): 140 s on 16 vCPUs (Intel Xeon)."]}